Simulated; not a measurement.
{"formula": "LiCd2AlTe4", "space_group": "I-4", "property": "effective masses", "method": {"name": "r²SCAN+rVV10 without spin–orbit coupling or phonons, as the bare bands' conductivity masses, averaged over each edge's carriers at 300 K", "program": "The DFT code and BoltzTraP2 26.3.1", "known_error": "In our tests against HSE06 with spin–orbit coupling, r²SCAN's mean masses were 8% off for the electrons of 12 semiconductors and 13% off for the holes of nine, which were mostly too light."}, "notes": ["A carrier's mass is the harmonic mean over directions.", "The distance to the next band is the least at one k-point, among the states within 0.1 eV of the edge.", "Spin–orbit coupling on its heavy atoms can change the masses markedly.", "Spin–orbit coupling splits a degenerate valence top, and can make the holes' density-of-states mass lighter.", "The remaining notes are on the crystal's structure and ground state.", "The gap in r²SCAN+rVV10 is typically 20 to 30% too narrow, by our tests.", "With spin–orbit coupling a gap in r²SCAN+rVV10 is usually too narrow, so it needn't be nearer the real one than the gap without."], "values": {"electron_mass_mₑ": 0.18, "electron_masses_by_direction_mₑ": {"in the ab plane": 0.17, "along c": 0.21}, "electron_density_of_states_mass_mₑ": 0.18, "effective_density_of_conduction_states_at_300_K_per_cm3": 1.9e+18, "conduction_bottom_at": "Γ", "distance_to_the_next_conduction_band_eV": 0.73, "hole_mass_mₑ": 0.7, "hole_masses_by_direction_mₑ": {"in the ab plane": 0.7, "along c": 0.71}, "hole_density_of_states_mass_mₑ": 1.8, "effective_density_of_valence_states_at_300_K_per_cm3": 6.1e+19, "valence_top_at": "Γ", "distance_to_the_next_valence_band_eV": 0.0}, "structure": {"cell": {"a": 6.323, "c": 12.721}, "sites": [["Li", "2a", 0, 0, 0], ["Cd", "2b", 0, 0, 0.5], ["Cd", "2c", 0, 0.5, 0.25], ["Al", "2d", 0, 0.5, 0.75], ["Te", "8g", 0.2272, 0.2564, 0.8732]], "relaxed_in": "r²SCAN+rVV10", "starting_structure": "a calculated one from the Alexandria database"}, "ground_state": {"method": "r²SCAN+rVV10", "program": "dft", "energy_above_hull_meV_per_atom": 2, "magnetic_order": "none"}, "notes_on_the_results": {"notes": ["Two bands meet at the valence top, to within 5 meV."]}, "run_times": {"this_property": ["r²SCAN+rVV10 single point with band energies (8 atoms, 36 k-points, bands at 34 k-points): 12 s on 4 vCPUs (AMD EPYC).", "r²SCAN+rVV10 single point with band energies, 5 runs (8 atoms, 36 k-points): from 11 s (bands at 223 k-points) to 23 s (bands at 261 k-points) on 16 vCPUs, summing to 77 s.", "BoltzTraP2, band interpolation and Boltzmann transport (8 atoms, 4 bands, 748 irreducible k-points): 21 s on 4 vCPUs (AMD EPYC).", "Together these used 23 vCPU-minutes."]}}